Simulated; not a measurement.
{"material": "amorphous Si₅₆B₂₅Al₁₀Li₉ oxide", "nominal_atomic_percent": {"Al": 3.72, "B": 9.29, "Li": 3.35, "O": 62.83, "Si": 20.82}, "how_its_cells_were_made": "The learned potential PET-MAD-S 1.6 cooled 6 melts of about 98 atoms (starting temperature 4100 to 4500 K) at 110 to 120 K/ps, with its pressure corrected to DFT's, to 45% of their starting temperature, and then to 300 K in a few ps. VASP, in r²SCAN+rVV10 without spin, then relaxed each glass's atoms and volume at 0 K. Springs kept the hot anions from pairing. So fast a quench leaves more disorder than a real glass has, and the composition may really crystallise or unmix.", "caution": "Some of these results are doubtful; see the notes after them.", "cells": 6, "density": {"method": "The volume that VASP's r²SCAN+rVV10 gave after the learned potential's quench.", "known_error": "It was 4% from the measured density (root mean square) in 45 oxide glasses and dense films.", "g_per_cm3": 2.14}, "thermal_conductivity": {"method": "Calculated by the harmonic theory of Allen and Feldman, in r²SCAN+rVV10 without spin, by our plane-wave PAW DFT code. That relaxed each cell's atoms again at its volume, to 0.003 eV/Å, and found its force constants by perturbation theory, at 500 eV and Γ. They were interpolated to 4×4×4 wavevectors, with the long-ranged forces of the Born charges. A mode's diffusivity sums its couplings to the others by the heat flux, and we gave that sum's delta function a Gaussian's standard deviation of 1.5 to 1.6 meV, which is four spacings of the lower half of the modes. The modes have Bose–Einstein statistics, and the structure is frozen at every temperature. Anharmonicity, the long free paths of sound waves, any electrons' heat and a film's interfaces are left out.", "known_error": "It usually reads low, and it failed its check on films. For about 55 bulk oxide glasses at room temperature, it gave a median 0.8 of the measured value, and 0.65 to 1.1 for eight in ten. About a quarter of those were measured as diffusivities, which we multiplied by our own heat capacities. For 19 oxide and nitride films the median was 0.8 too, but that range was 0.5 to 1.6, and it predicted the changes between one laboratory's films no better than assuming none. In–Zn and In–Ga–Zn oxides read 0.45 to 0.75, and no oxide of Hf or Zr could be checked. Other temperatures are nearly unchecked, and the cold values can be much lower still, as Si₃N₄'s was at 100 K.", "numerical_tests": "In tests on three to fourteen oxide cells each, other k-points, a higher cutoff or HSE06 moved the value at 300 K by under 2%. Twice the atoms moved Al₂O₃'s by 2%, and SiO₂'s by −1 ± 8%. VASP's force constants, with our own sum, agreed within 3% in two cells.", "at_300_k_w_per_m_k": 0.818, "its_standard_error_over_the_cells": 0.03, "by_cell_at_300_k_w_per_m_k": {"1": 0.775, "2": 0.762, "3": 0.794, "4": 0.758, "5": 0.863, "6": 0.957}, "thermal_diffusivity_at_300_k_mm2_per_s": 0.477, "by_temperature_w_per_m_k": {"100 K": 0.411, "150 K": 0.567, "200 K": 0.677, "250 K": 0.758, "300 K": 0.818, "400 K": 0.902, "500 K": 0.956, "600 K": 0.991}}, "minimum_thermal_conductivity": {"method": "Cahill and Pohl's formula, for comparison, with the speeds of sound from Voigt's averages of VASP's r²SCAN+rVV10 elastic constants. For those a learned potential proposed how the ions follow a strain.", "known_error": "For about 75 oxides and nitrides, the value at 300 K was a median 1.0 times the measured one, and 0.7 to 1.6 for eight in ten. Such cells' Young's moduli average about a fifth under the measured ones, so the speeds are probably a tenth low.", "longitudinal_and_transverse_speeds_km_per_s": [5.24, 3.13], "at_300_k_w_per_m_k": 0.97, "at_high_temperature_w_per_m_k": 1.1}, "thermodynamics": {"method": "Our harmonic sums over the same r²SCAN+rVV10 modes of our DFT code, at constant volume.", "known_error": "They weren't checked against measurements. They leave out anharmonicity, expansion, the glass transition and the configurational entropy.", "heat_capacity_j_per_g_k": {"100 K": 0.293, "150 K": 0.453, "200 K": 0.589, "250 K": 0.704, "300 K": 0.801, "400 K": 0.953, "500 K": 1.06, "600 K": 1.13}, "vibrational_entropy_at_300_k_j_per_k_and_mole_of_atoms": 14.2, "zero_point_energy_mev_per_atom": 108.0}, "vibrations": {"method": "Our sums over the same harmonic r²SCAN+rVV10 modes and Allen–Feldman diffusivities of our DFT code, with the cells pooled. A participation ratio is 1 where all atoms share a mode's energy equally.", "known_error": "They weren't checked against measurements. In four cells of various glasses, VASP's wavenumbers agreed within about 5 cm⁻¹ (root mean square). So small a cell describes the lowest band poorly, and overstates a localised mode's participation ratio.", "columns": ["per cent of the modes", "their mean diffusivity in mm²/s", "per cent of the conductivity at 300 K", "their mean participation ratio at Γ", "per cent of the infrared intensity at Γ, by the Born charges of every cell"], "by_wavenumber_per_cm": {"0 to 100": [6.6, 0.837, 19.6, 0.45, 0.1], "100 to 200": [11.4, 0.679, 26.8, 0.44, 0.5], "200 to 300": [11.5, 0.528, 19.5, 0.42, 1.3], "300 to 400": [11.9, 0.42, 14.4, 0.44, 3.7], "400 to 500": [10.5, 0.317, 8.3, 0.42, 7.2], "500 to 600": [6.1, 0.263, 3.3, 0.35, 4.2], "600 to 700": [6.9, 0.289, 3.4, 0.28, 3.9], "700 to 800": [6.5, 0.264, 2.3, 0.29, 4.2], "800 to 900": [4.9, 0.122, 0.7, 0.19, 5.7], "900 to 1000": [4.4, 0.086, 0.3, 0.12, 8.9], "1000 to 1100": [6.2, 0.148, 0.5, 0.15, 22.3], "1100 to 1200": [6.2, 0.223, 0.6, 0.18, 14.1], "1200 to 1300": [2.0, 0.155, 0.1, 0.09, 5.4], "1300 to 1400": [2.7, 0.152, 0.1, 0.07, 10.9], "1400 to 1500": [1.7, 0.177, 0.1, 0.06, 5.7], "1500 to 1600": [0.4, 0.066, 0.0, 0.03, 1.4], "1600 to 1700": [0.1, 0.02, 0.0, 0.03, 0.3], "2000 to 2100": [0.1, 0.008, 0.0, 0.02, 0.2]}}, "dielectric_response": {"method": "Perturbation theory in r²SCAN+rVV10 by our DFT code, on a shifted 2×2×2 mesh, with the ions' part from the harmonic modes at Γ. One soft mode can dominate that part in a cell, so these are medians over every cell.", "known_error": "These weren't themselves checked against measurements. In 356 oxide cells both constants were a median 2% above those of a method in VASP, whose static constant erred by about 25% against measured oxides. That one was 1.6 to 1.8 times too high for five of nine films with much La or Zr, and only 0.4 to 0.6 of the four highest measured constants, those of Nb₂O₅, SrTa₂O₆, LaLuO₃ and a bismuth borate.", "electronic_dielectric_constant": 2.16, "static_dielectric_constant": 4.18, "mean_born_charges_e": {"Al": 2.64, "B": 2.2, "Li": 1.09, "O": -1.58, "Si": 3.17}}, "notes_on_the_results": {"caution": ["In these cells, as last relaxed in r²SCAN+rVV10 by our DFT code, boron has only two neighbours within 2 Å at 1 of 55 sites. The learned potential's fast quench often leaves such atoms, which a real glass needn't have. In r²SCAN+rVV10, cells with them typically have a harmonic mode at 1,800 to 2,100 cm⁻¹, which cells without them lack."]}, "run_times": ["r²SCAN+rVV10 relaxation, perturbation theory with a field and Allen–Feldman sums in our DFT code, 6 runs (97 to 100 atoms): 341 to 477 s each on 16 vCPUs (AMD EPYC)."]}